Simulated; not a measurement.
{"formula": "BaV2(P2O7)2", "space_group": "P-1", "property": "magnetic ordering temperature, exchange couplings and magnons", "method": {"name": "r²SCAN+U (U = 1 eV on V) fit to collinear orders' energies, with a classical Monte Carlo", "program": "The DFT code and UppASD 6.0.2", "known_error": "On oxides and fluorides with a U it was mostly too low, and came within a quarter of the measured ordering temperature for 7 of 9 in our first test but only 1 of 11 in a second, where it gave 0.1 to 2 times the measured one, and it was far too high for a ferromagnetic iodide."}, "notes": ["These values belong to the calculated collinear order, which may well not be the real one, and another order would have others.", "The couplings are from the energies of collinear orders, with the relaxed crystal held. 16 runs were made, in cells of up to 42 atoms. The k-meshes have 18 to 40 points.", "The model leaves out anisotropy, which can hold a collinear order against a small gain.", "The Curie–Weiss temperature is much rougher than an ordering temperature, and can have the wrong sign where couplings compete.", "A coupling's neighbours are the number of such pairs that an atom of its first site has, on average.", "With the same couplings, quantum spins S would have mean-field and Curie–Weiss temperatures (S + 1)/S times as large as these classical ones.", "With a U the couplings and magnons may still be too strong. Classical spins order too low, which can hide that in the temperature.", "The remaining notes are on the crystal's structure and ground state.", "In our tests on oxides, the gap in r²SCAN with a U missed measured ones by 0.5 eV on average, and was about as often too wide as too narrow.", "r²SCAN+U can choose the wrong magnetic order, or give one to a crystal that really has none."], "caution": "Some of these results are doubtful; see the notes after them.", "values": {"curie_temperature_K": null, "mean_field_temperature_K": null, "curie_weiss_temperature_K": 3.3, "model_keeps_the_order": false, "magnon_bandwidth_meV": null, "mean_spins_with_what_they_induce_μB": {"V": 2.0}, "chief_couplings": [{"pair": "V–V", "distance_Å": 4.85, "neighbours": 1, "J_meV": -0.08}, {"pair": "V–V", "distance_Å": 5.11, "neighbours": 1, "J_meV": 0.55}, {"pair": "V–V", "distance_Å": 5.11, "neighbours": 1, "J_meV": 0.3}, {"pair": "V–V", "distance_Å": 5.33, "neighbours": 1, "J_meV": -0.76}, {"pair": "V–V", "distance_Å": 6.16, "neighbours": 2, "J_meV": 0.29}, {"pair": "V–V", "distance_Å": 6.31, "neighbours": 2, "J_meV": 0.12}]}, "structure": {"cell": {"a": 6.157, "b": 6.31, "c": 7.911, "alpha": 96.44, "beta": 101.25, "gamma": 105.71}, "sites": [["Ba", "1a", 0, 0, 0], ["V", "2i", 0.3788, 0.6945, 0.2296], ["P", "2i", 0.1855, 0.47, 0.8096], ["P", "2i", 0.4791, 0.2467, 0.334], ["O", "2i", 0.0626, 0.6764, 0.2612], ["O", "2i", 0.2175, 0.6462, 0.9674], ["O", "2i", 0.2611, 0.6011, 0.6589], ["O", "2i", 0.3107, 0.3609, 0.2429], ["O", "2i", 0.3356, 0.3144, 0.8463], ["O", "2i", 0.4326, 0.0233, 0.2175], ["O", "2i", 0.4719, 0.2314, 0.5209]], "relaxed_in": "r²SCAN+U (U = 1 eV on V)", "starting_structure": "a calculated one from the Materials Project"}, "ground_state": {"method": "r²SCAN+U", "program": "dft", "energy_above_hull_meV_per_atom": 0, "magnetic_order": "ferromagnetic", "kind_of_order_is_decided_in_this_method": false}, "notes_on_the_results": {"notes": ["They are fitted to E = −Σ J e·e over pairs of unit vectors, so a positive J favours parallel spins. There are 7 couplings, out to 6.3 Å, which take in those of longer bonds. Of the couplings, 1 is too small to tell from none, and taken as none. The fit misses the energies by 0.01 meV per spin, where those energies span 2.2 meV per spin. One of the orders lies 0.51 meV per spin below the calculated order.", "All of one atom's couplings add up to: V +0.85 meV.", "Cooled in UppASD, the model ends in another collinear order, 0.51 meV per spin below this order. That gain is 54.8% of the cooled state's energy. In that state the V–V pairs at 5.33 Å that are parallel in this order have a mean cosine of −1.00, and the V–V pairs at 6.31 Å that are parallel in this order have a mean cosine of −1.00.", "In a classical Monte Carlo (UppASD) the cooled state orders at 4.0 K, against 7.3 K in mean field. Since that state isn't the collinear order that was calculated, neither of its temperatures is given as a value.", "The remaining notes are on the crystal's structure and ground state.", "The magnetic order is undecided, since the lowest states are too close to rank with confidence.", "The gap depends on the order: in r²SCAN+U and on the same k-points, another state, with opposed spins and no net moment, has a gap that is 0.18 eV wider."]}, "run_times": {"this_property": ["r²SCAN+U single point, 16 runs (spin-polarised): from 21 s (42 atoms, 20 k-points) to 55 s (42 atoms, 24 k-points) on 16 vCPUs, summing to 9.9 min.", "UppASD, classical Heisenberg Monte Carlo temperature scan with the model's ground state (2 spins and 8 couplings per cell, supercells of some thousands of spins): 39 s on 16 vCPUs (AMD EPYC).", "Together these used 2.8 vCPU-hours."]}}